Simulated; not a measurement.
{"formula": "Ca2Pt2Cu", "space_group": "Immm", "property": "Bader charges", "method": {"name": "r²SCAN, with Bader's analysis of the density", "program": "our DFT code", "known_error": "In our tests on over 100 crystals, our DFT code's and VASP's mean charges of an element differed by 0.01 e in the median, and by about 0.3 e at most, in perchlorates, where our DFT code's match a calculation with all the electrons."}, "notes": ["A Bader charge is not an oxidation state: in a salt it's usually smaller, and in an alloy it also counts how the atoms share the space.", "Our own script averages the atoms' charges, and gives any maximum of the density on a bond between two like atoms of a non-metal or metalloid to those atoms.", "Electrons between the atoms, as in an electride, count as an atom's unless the density has a maximum there.", "The values leave out spin–orbit coupling."], "structure": {"cell": {"a": 4.256, "b": 5.557, "c": 8.58}, "sites": [["Ca", "4i", 0, 0, 0.303], ["Pt", "4g", 0, 0.2562, 0], ["Cu", "2b", 0, 0.5, 0.5]], "relaxed_in": "r²SCAN", "starting_structure": "a calculated one from the Alexandria database"}, "values": {"mean_charges_e": {"Ca": 1.38, "Pt": -1.31, "Cu": -0.14}, "mean_basin_volumes_Å3": {"Ca": 13.6, "Pt": 28.0, "Cu": 18.2}}, "ground_state": {"method": "r²SCAN", "program": "our DFT code", "energy_above_hull_meV_per_atom": 0, "magnetic_order": "none"}, "run_times": {"this_property": ["Our DFT code, r²SCAN single point with Bader charges (5 atoms, 864 k-points): 17 s on 4 vCPUs (AMD EPYC)."]}}